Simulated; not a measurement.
{"formula": "AgSiP", "space_group": "R3m", "property": "lattice thermal conductivity", "of": {"temperature_K": 300}, "method": {"name": "the phonons' Boltzmann equation with three-phonon, four-phonon and isotope scattering, and wave-like tunnelling between branches, on forces from r²SCAN", "program": "The DFT code, phono3py 4.13 and FourPhonon 1.3, with our own scripts for the force constants", "known_error": "In our tests near 300 K, some in PBEsol, crystals that were too anharmonic for this method or had imaginary modes came out at 0.3 to 4 times the measured value."}, "notes": ["Wavevectors q are in the reciprocal axes of the conventional cell."], "caution": "Some of these results are doubtful; see the notes after them.", "structure": {"cell": {"a": 3.481, "c": 17.728}, "sites": [["Ag", "3a", 0, 0, 0], ["Si", "3a", 0, 0, 0.1365], ["P", "3a", 0, 0, 0.8626]], "relaxed_in": "r²SCAN", "starting_structure": "a guess, made by putting other elements into another crystal's structure, and relaxing or resizing it with learned potentials"}, "values": {"conductivity_W_per_m_K": null}, "ground_state": {"method": "r²SCAN", "program": "dft", "energy_above_hull_meV_per_atom": 57, "magnetic_order": "none"}, "notes_on_the_results": {"notes": ["The conductivity isn't settled, since at 300 K the calculated widths of its phonons are on average 14.1% of their frequencies, and we trust this perturbation theory only up to 8%. Without four-phonon scattering, whose calculated rates are unsure once they are so high, the mean width would be 0.8%. The fitted force constants give no imaginary phonon.", "The solution itself came to 10.7 W/(m K), as a mean over directions. That and the figures below may be far off, and count as no values. In our tests, crystals that were too anharmonic mostly came out at 0.4 to 0.9 times their measured conductivities, but CuI at 4 times. The force constants were fitted to the forces in 128 randomly displaced supercells, with Born charges found by perturbation theory with r²SCAN.", "By direction, the solution came to 11.8 W/(m K) in the plane of a and b, and 8.44 along c.", "The heat capacity is 1.72 MJ/(m³ K). In displacements as large as classical thermal motion's, the cubic forces are 17% of the harmonic ones. The strongest bonds set that figure, which says little of a loosely held atom. Over all the modes, most of which carry little heat, the phonons' widths are on average 14.1% of their frequencies, and would be 0.8% without four-phonon scattering. Four-phonon collisions make 28% of the scattering of those that carry the heat.", "Half of the heat is carried by phonons below 127 cm⁻¹, and nine tenths below 198, in a spectrum that reaches 528 and whose widest gap runs from 291 to 438. Half is carried by free paths of over 25 nm, in modes that hold 6.0% of the heat capacity. Half is carried by phonons that are faster than 4.0 km/s, and half by those that live longer than 7.0 ps. These medians follow whichever modes still carry the heat, so more scattering can raise them.", "By frequency, in steps of 25 cm⁻¹ from zero, the shares of the heat are 6, 5, 5, 13, 20, 13, 19, 9 and 5%, with 4% above 225. By branch, counted from the lowest at each wavevector, the first 6 carry 6, 3, 25, 45, 19 and 0%, and the other 3 together 1%.", "These are the 8 modes with the largest shares of the heat on this mesh of 6,615 wavevectors, each with its number of equivalent wavevectors, its frequency, speed and lifetime, and their joint share: branch 1 at q = (1/21, 0, 0), ×6, 8 cm⁻¹, 1.6 km/s, 540 ps, 1.4%; branch 2 at q = (0, 0, 1/5), ×2, 6 cm⁻¹, 1.6 km/s, 1,200 ps, 0.8%; branch 1 at q = (0, 0, 1/5), ×2, 6 cm⁻¹, 1.6 km/s, 1,200 ps, 0.8%; branch 3 at q = (0, 0, 1/5), ×2, 28 cm⁻¹, 7.5 km/s, 49 ps, 0.7%; branch 5 at q = (1/21, 1/21, 2/5), ×12, 109 cm⁻¹, 5.5 km/s, 13 ps, 0.5%; branch 5 at q = (1/21, 1/21, 1/5), ×12, 111 cm⁻¹, 5.3 km/s, 14 ps, 0.5%; branch 5 at q = (1/21, 1/21, 3/5), ×12, 106 cm⁻¹, 5.6 km/s, 11 ps, 0.4%; branch 1 at q = (0, 1/21, 1/5), ×6, 18 cm⁻¹, 2.9 km/s, 59 ps, 0.4%. The modes nearest Γ also stand for the longer waves that the mesh misses, so their shares, and those of the lowest frequencies, depend on the mesh. The four-phonon rates are sampled at random, so the lifetime and share of a mode that is scattered mostly that way can be far off.", "It would be 137% higher without four-phonon scattering, 1% higher with one isotope of each element, and 8% higher by relaxation times. The rise without four-phonon scattering is more than those collisions' share suggests, partly since it rests on modes with little other scattering, which are sampled coarsely. Tunnelling between modes gives 1% of it, or 0.06 W/(m K), which is left out of the shares of the heat above. Our own correction for the longest sound waves, which phono3py's mesh samples poorly, gives 2% of the conductivity. In grains of 100 nm, whose walls scatter every phonon, it is 8.13 W/(m K), or 76% as much. Of the heat in those grains, tunnelling aside, half is carried below 138 cm⁻¹ and nine tenths below 205, and the lowest three branches carry 31%. With tunnelling, the conductivity within such a grain is 9.10 W/(m K) along a, 9.10 along b and 6.18 along c.", "By the fitted force constants, the lowest optical mode at Γ is 85 cm⁻¹, moving the atoms mostly perpendicular to c, with 35% of its kinetic energy on Ag, 34% on P and 31% on Si; and the lowest mode of the waves that double the cell, at q = (1/2, 0, 1/2), is 20 cm⁻¹, moving the atoms mostly perpendicular to c, with 97% of its kinetic energy on Ag. Under 40 cm⁻¹ the fit can be off by tens of cm⁻¹, and can hide a weak instability. A mode can be low because its atoms are heavy, so these shares needn't show which atom is held most loosely.", "At 300 K its phonons are strongly damped. Heat then also shifts their frequencies, which is left out, and can change the value by a third or more. The crystal is taken as perfectly ordered, and any mixing of its elements on one kind of site, as in a solid solution, would usually lower the conductivity, and greatly if their masses differ widely.", "A separate calculation of its harmonic spectrum, by frozen waves, found no imaginary mode at its own wavevectors.", "The remaining notes are on the crystal's structure and ground state.", "At its size, the gap in r²SCAN is typically 20 to 40% too narrow, by our tests, and can be under half the real one."]}, "run_times": {"this_property": ["Drawing of randomly displaced supercells: 1 s on 4 vCPUs (AMD EPYC).", "r²SCAN single point, 10 runs: from 8 s (27 atoms, 20 k-points) to 17 s (30 atoms, 32 k-points) on 16 vCPUs, summing to 2.0 min.", "r²SCAN single point, 122 runs: from 7 s (18 atoms, 18 k-points) to 28 s (30 atoms, 15 k-points) on 4 vCPUs (AMD EPYC), summing to 29 min.", "r²SCAN DFPT permittivity and Born charges with their ground state (3 atoms, 392 k-points, 2,646-point k-mesh for the density and further k-points of its own for the field's response): 76 s on 4 vCPUs (AMD EPYC).", "phono3py and FourPhonon, phonon Boltzmann transport with three-phonon scattering and randomly sampled four-phonon processes, after a fit of force constants to given forces (3 atoms, 6,615 three-phonon q-points): 6.4 min on 16 vCPUs (AMD EPYC).", "Together these used 4.2 vCPU-hours."]}}